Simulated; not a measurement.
{"formula": "Bi14Mo5O36", "space_group": "C2", "property": "point defect", "of": {"defect": "N on O's site", "site": ["O", "4c", 0.195, 0.7467, 0.9577]}, "method": {"name": "r²SCAN supercell at one k-point, searched from several starting structures in PBEsol, corrected for its size, and set against HSE06's band edges", "program": "VASP 6.6.1, with our DFT code for the band edges and the permittivity, and pydefect 0.10.1 for the correction", "known_error": "Twenty-four acceptors' levels were 0.26 eV from measured ones on average, and mostly too deep; formation energies were 0.5 eV off for Schottky and Frenkel pairs, nearly all in halides, and a like calculation of neutral oxygen vacancies was 0.8 eV off."}, "notes": ["Charges from +3 to −1 were calculated, in a supercell of 110 atoms whose images lie 10.4 Å apart. There, at one mean-value k-point, away from Γ, VASP relaxed 16 defect structures with PBEsol, and then, with r²SCAN, the best at each charge that the defect held. A relaxation stops, often at its first step in the second functional, once it is predicted to gain under 4 meV more in the first or 8 meV in the second, and that gain is counted. One that runs out of steps may have up to 50 meV left. The size correction (after Kumagai and Oba) uses a static permittivity of 28 to 43 by axis. Of three sites it is on the one that is lowest at a charge of −1, by 0.24 and 0.35 eV in PBEsol. Its other charges were started only there, and on another site its levels may differ. Of the 19 sites that O has, only three were calculated.", "Only the nearest neighbours are listed, so longer bonds may be left out. In such a compound of Bi and Mo, HSE06's gap may be too wide as well as too narrow, and the levels' depths err with it. The edges' error also passes into the formation energies of charged states, and of those with a shallow or localised carrier."], "caution": "Some of these results are doubtful; see the notes after them.", "values": {"host_band_gap_eV": 3.64, "stable_charges": null, "transition_levels": [{"charges": "+3/+2", "above_valence_band_eV": 0.99, "below_conduction_band_eV": 2.65}, {"charges": "+2/+1", "above_valence_band_eV": null, "below_conduction_band_eV": null}, {"charges": "+1/-1", "above_valence_band_eV": null, "below_conduction_band_eV": null}], "formation_energy_with_fermi_level_at_valence_band_top_eV": {"+3": -0.3, "+2": 0.69, "+1": null, "-1": 4.36}, "formation_energy_with_fermi_level_in_mid_gap_eV": 2.54, "growth_for_these_energies": {"favours_the_defect": "most", "chemical_potentials_from_elements_at_0_K_eV": {"N": -1.03, "O": -2.19}, "in_equilibrium_with": ["elemental Bi", "N₂ gas at 1000 K and 1 bar", "solid Bi₂MoO₆ from the Materials Project"]}, "unpaired_electrons": {"+3": 0, "+2": 1, "+1": 0, "-1": 0}}, "structure": {"cell": {"a": 34.482, "b": 5.665, "c": 8.664, "beta": 99.48}, "sites": [["Bi", "4c", 0.0263, 0, 0.327], ["Bi", "4c", 0.0518, 0.5, 0.6067], ["Bi", "4c", 0.1049, 0.4772, 0.2676], ["Bi", "4c", 0.1301, 0.9735, 0.557], ["Bi", "4c", 0.1805, 0.0077, 0.2252], ["Bi", "4c", 0.2101, 0.5616, 0.5322], ["Bi", "4c", 0.2414, 0.0032, 0.8111], ["Mo", "2a", 0, 0.4906, 0], ["Mo", "4c", 0.0813, 0.9862, 0.94], ["Mo", "4c", 0.1611, 0.5157, 0.9007], ["O", "2b", 0, 0.2136, 0.5], ["O", "2b", 0, 0.7106, 0.5], ["O", "4c", 0.0137, 0.3199, 0.8451], ["O", "4c", 0.0393, 0.6707, 0.0896], ["O", "4c", 0.0451, 0.8552, 0.7942], ["O", "4c", 0.0683, 0.1389, 0.1049], ["O", "4c", 0.0733, 0.2666, 0.4287], ["O", "4c", 0.0764, 0.7555, 0.4466], ["O", "4c", 0.1052, 0.1895, 0.8351], ["O", "4c", 0.1181, 0.7768, 0.0165], ["O", "4c", 0.1282, 0.6139, 0.7291], ["O", "4c", 0.1497, 0.2128, 0.3777], ["O", "4c", 0.1525, 0.7272, 0.3924], ["O", "4c", 0.1559, 0.3711, 0.0839], ["O", "4c", 0.1918, 0.3157, 0.819], ["O", "4c", 0.195, 0.7467, 0.9577], ["O", "4c", 0.198, 0.9095, 0.6251], ["O", "4c", 0.2317, 0.7313, 0.3422], ["O", "4c", 0.2329, 0.2142, 0.3064]], "relaxed_in": "r²SCAN", "starting_structure": "a calculated one from the Materials Project"}, "ground_state": {"method": "r²SCAN", "program": "our DFT code", "energy_above_hull_meV_per_atom": 1, "magnetic_order": "none"}, "notes_on_the_results": {"notes": ["Aligned by the mean electrostatic potential, HSE06's valence-band top lies 0.49 eV below r²SCAN's, and its conduction-band bottom 0.30 eV above r²SCAN's, whose gap is 2.84 eV with the supercell's settings. These values leave out spin–orbit coupling, which narrows the ground state's gap by 0.10 eV. Unless it is said below, a deep level stays put while those edges move, so its depth changes by that edge's shift.", "At a charge of −1, it has 1 Mo at 1.74 Å, where O had 1 Mo at 1.77 Å. At a charge of +2, with one unpaired electron and 78% of the atoms' spin on one N and one O, it has 1 O at 1.34 Å, where O had 1 Mo at 1.77 Å (of which 1 Mo is now 1.99 Å away), and lies 1.1 Å off the site. At a charge of +3, it has 1 O at 1.27 Å, where O had 1 Mo at 1.77 Å (of which 1 Mo is now 2.10 Å away), and lies 1.3 Å off the site, and one Mo atom has moved 0.8 Å away from the defect's site.", "At a charge of +1 it or the atoms near it can rearrange, but the best such structure that was found misses being stable by 0.39 eV where it comes nearest: it has 1 O at 1.47 Å and 1 Mo at 1.87 Å, where O had 1 Mo at 1.77 Å, and lies 0.8 Å off the site.", "These energies put the crystal 1 meV per atom above its competing phases of other formulas, which is within the functional's error, so it is taken as level with them, which narrows the chemical potentials' range or fixes them.", "These further numbers aren't settled. A state at a charge of 0 isn't counted, since a carrier might trap itself more deeply. If it is counted, then by r²SCAN's own states, at +3, +2, +1, 0 and −1, the metastable (0/−1) lies 0.91 eV above the valence-band top, and (+2/−1) lies 1.22 eV above the valence-band top. At a charge of 0 the search for a trapped hole found one that is bound by 0.85 eV, but only 19% of it lies on its leading atom. The distortion that traps the hole costs 0.78 eV, so that its light would peak at 2.00 eV.", "The closed shell at a charge of +1 came out unstable beside a stable open one, from whose structure it wasn't started. So a lower form or spin of it may have been missed, and its energy and levels aren't settled. A charge of 0 may be stable too, since there is only a bound on its energy.", "These numbers aren't settled, and are only for information. The charges that came out stable are +3, +2 and −1. With the Fermi level at the valence-band top, the formation energy came out at 2.30 eV at a charge of +1. Counted from the valence-band top, the runs put the level (+2/−1) at 1.22 eV.", "N₂ and O₂ are taken as no richer than at 1000 K and 1 bar, and all else is at 0 K. With the Fermi level less than 0.10 eV above the valence-band top its energy is below zero, so it would form until it had pushed the Fermi level back.", "The remaining notes are on the crystal's structure and ground state.", "Without spin–orbit coupling, a wide gap in r²SCAN of an oxide of Bi is typically within about 10% of the measured edge of absorption."]}, "run_times": {"this_property": ["Our DFT code, r²SCAN single point (55 atoms, 60 k-points): 52 s on 16 vCPUs (AMD EPYC).", "Our DFT code, HSE06 single point with band energies (55 atoms, 15 k-points, bands at 6 k-points): 11 min on 32 vCPUs (AMD EPYC).", "Our DFT code, r²SCAN single point with band energies (55 atoms, 25 k-points, bands at 4 k-points): 28 s on 16 vCPUs (AMD EPYC).", "Our DFT code, r²SCAN DFPT Γ-point phonons, permittivity and Born charges with their ground state (55 atoms, 25 k-points, further k-points of its own for the field's response): 16 min on 16 vCPUs (AMD EPYC).", "pydefect, finite-size charge corrections, 26 runs: 2 to 7 s each on 4 vCPUs (AMD EPYC), summing to 87 s.", "Its runs, timed or not, include those on the perfect crystal, and any on an element, but not those behind its hull of competing phases."]}}